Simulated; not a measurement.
{"formula": "TiO2", "space_group": "I4_1/amd", "property": "relaxed structure and ground state", "method": {"name": "revPBE", "program": "dft", "in_general": "The crystal is relaxed with density functional theory in a plane-wave PAW code, using revPBE, a GGA functional, with spin. DFT starts from a learned potential's guess (PET-MAD or PET-OMat) where that lies near the starting structure, and from the starting structure too where the guess goes far. A few collinear magnetic orders are tried wherever a moment survives, and the relaxation keeps the starting symmetry unless such an order lowers it. All this is at 0 K, for perfectly ordered crystals, without zero-point energy, spin–orbit coupling, a Hubbard U or long-range dispersion forces."}, "structure": {"origin_choice": 2, "cell": {"a": 3.817, "c": 9.775}, "sites": [["Ti", "4a", 0, 0.75, 0.125], ["O", "8e", 0, 0.25, 0.0809]], "relaxed_in": "revPBE", "starting_structure": "a measured one from the Crystallography Open Database", "before_relaxation": {"space_group": "I4_1/amd", "origin_choice": 2, "cell": {"a": 3.785, "c": 9.52}, "sites": [["Ti", "4a", 0, 0.75, 0.125], ["O", "8e", 0, 0.25, 0.0852]]}}, "values": {"volume_Å3_per_atom": 11.87, "density_g_per_cm3": 3.72, "formation_energy_eV_per_atom": -2.891, "band_gap_eV": 2.13, "least_direct_gap_eV": 2.42, "magnetic_order": "none"}, "measured": ["Measured at 298 K: a = 3.785 Å and c = 9.520 Å (Rezaee et al., CrystEngComm, 2011; COD 7206075). The relaxed volume is 4.4% larger. In the measured cell, the relaxed fractional coordinates put every atom within 0.05 Å of its measured place."], "notes_on_the_results": {"notes": ["Relaxed TiO₂: space group I4_1/amd, 6 atoms in the primitive cell, 11.87 Å³ per atom, 3.72 g/cm³", "Neighbours: Ti has 6 O (4 at 1.96 and 2 at 2.01 Å). O has 3 Ti (2 at 1.96 and 1 at 2.01 Å). The shortest Ti–Ti distance is 3.10 Å.", "Formation energy: −2.891 eV per atom, from hcp Ti (space group P6_3/mmc) and O₂ molecules.", "Magnetism: no moments survive from a start with parallel spins.", "Band gap (revPBE): 2.13 eV, indirect, from a point near k = (0.43, 0.43, 0) to Γ. The least direct gap is 2.42 eV, at a point near k = (0, 0, 0.56). Here k is in the reciprocal axes of the conventional cell."]}, "run_times": {"this_calculation": ["revPBE single point, 2 runs (6 atoms): 3 s (147 k-points, spin-polarised) and 4 s (512 k-points) on 4 vCPUs (AMD EPYC).", "revPBE relaxation (6 atoms, 147 k-points, 7 steps): 5 s on 4 vCPUs (AMD EPYC).", "revPBE single point with band energies, 2 runs (6 atoms, 147 k-points): 3 s (bands at 16 k-points) and 4 s (bands at 100 k-points) on 4 vCPUs (AMD EPYC).", "Together these used 76 vCPU-seconds."]}}